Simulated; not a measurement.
{"title": "Diffusion of H through Ta₂C, as an interstitial", "series": ["H in conducting carbides, between the sites", "Light impurities in Ta₂C, between the sites"], "method": "Plane-wave PAW DFT in VASP 6.6.1, in a neutral periodic cell of the ideal crystal, of fixed size, with no spin–orbit coupling. The supercells have no spin, though PBEsol tested the guest's main structures for a moment. The learned potentials PET-OMat-S 1.0 and PET-MAD-S 1.6 proposed structures and shaped the optimiser's steps, and give none of the values. r²SCAN relaxed them with quicker settings: a coarse 2×2×2 k-mesh, a smearing of 0.2 eV, a cutoff of 400 eV, and softer PAW datasets, some with fewer semicore shells. Those also gave the guest's force constants, by central differences with the host held still. Its final energies are single points at 500 eV, with the recommended or harder datasets, on a 5×5×5 mesh in the coarse mesh's density (Harris's energy), extrapolated from a smearing of 0.1 eV to none. For those each structure was given any symmetry that it had within 0.1 Å, and stretched to those datasets' lattice, which was relaxed at 800 eV. r²SCAN+rVV10, PBEsol and RPBE gave single points at those structures on the coarse mesh, stretched to each one's own lattice (for r²SCAN+rVV10 only to first order, by the pressure), and take r²SCAN's correction for the mesh and its force constants. Each relaxed its own gases and elements.", "search": "Between them the potentials found 18 forms and tried 70 paths. r²SCAN's runs on those that could matter numbered 9 for single points, 3 for relaxations and 3 for searches for saddles. Each new saddle that converged was followed down to its ends. Twenty random cases were searched again, harder and from another seed but with the same potentials. They gave no path that was over 0.02 eV (1%) lower. The guest may push out a host atom that stays near, but the crystal has no other defect. In a real film, grain boundaries are often much faster than the lattice.", "definitions": "A migration barrier is the highest saddle of the lowest path found on which the guest can travel without end in those directions, over its lowest form. Directions are on the conventional cell's three axes. The diffusivity is a lone interstitial's, from harmonic transition-state theory for each hop found, summed over the crystal's network of them. It counts only the guest's own vibrations, and leaves out the host's, tunnelling, recrossing, expansion, melting and changes of phase. The theory fails where a barrier is under a few kT, and an error of 0.1 eV is 0.75 decades at 400 °C. The activation energy and D₀ are those of the tangent to ln D against 1/kT. The permeability is the interstitials' steady flux times a film's thickness, with 1 bar of each named gas on one side and no guest on the other. It assumes a dilute solution, surfaces in equilibrium with the gases, and that no compound of the guest forms, so under a reactive gas it's only a coefficient, to be scaled down to the guest's real activity. A relaxation volume is the defect's swelling of the crystal at a fixed shape: the rise in the cell's pressure times its volume, over the bulk modulus for an even scaling of the perfect crystal. A free crystal's can differ much where the crystal is anisotropic or its atoms shift under pressure, and a small one even in sign. The strain energy is roughly what the even swelling would release, and hasn't been taken off.", "known_errors": "The main method was set against measurements of hydrogen in compounds: 1 of its activation energies was off by 22% (0.10 eV too high). That had too few cases for a verdict. Any other quantity here is unchecked. In tests, a still finer mesh moved barriers by up to 0.04 eV (3%) in eight cases, harder datasets at 600 eV by up to 0.01 eV (1%) in six, and a self-consistent density by as much in five. The fine mesh's own correction can be 0.2 eV (about 10%), so the path that the coarse one chose may not be quite the lowest. The cell's size wasn't tested. Relaxation volumes come from the coarse mesh, and were up to 12% off for five interstitials, and probably about 20% for copper's vacancy, though one doubtful test gave 50%. A hop that seemed to lie well under the highest had only one single point, which can miss its top.", "host": {"name": "Ta₂C", "structure": "anti-CdI₂ type", "space_group": "P-3m1 (164)", "r²SCAN lattice constants, Å": [3.113, 3.113, 4.946], "r²SCAN bulk modulus, under a uniform stretch with no relaxation, GPa": 289, "supercell": "108 sites, about 12 Å or more from their images", "formation energy, eV per atom": {"r²SCAN": -0.72, "r²SCAN+rVV10": -0.72, "PBEsol": -0.66, "RPBE": -0.65}, "r²SCAN mean Bader charges, e": {"Ta": 0.97, "C": -1.94}}, "traps": "In r²SCAN, the C vacancy binds this guest by 0.44 eV. In r²SCAN, the Ta vacancy binds this guest by 0.88 eV. Such traps lower the effective diffusivity, but not the steady permeation by interstitials.", "values": {"migration barrier within the (0 0 1) plane, eV": {"static": {"r²SCAN": 0.47, "r²SCAN+rVV10": 0.48, "PBEsol": 0.43, "RPBE": 0.42}, "with zero-point energies": {"r²SCAN": 0.44, "r²SCAN+rVV10": 0.46, "PBEsol": 0.48, "RPBE": 0.39}}, "migration barrier in all three dimensions, eV": {"static": {"r²SCAN": 2.86, "r²SCAN+rVV10": 2.87, "PBEsol": 2.8, "RPBE": 2.72}, "with zero-point energies": {"r²SCAN": 2.87, "r²SCAN+rVV10": 2.9, "PBEsol": 2.9, "RPBE": 2.75}}, "agreement": "r²SCAN, r²SCAN+rVV10, PBEsol and RPBE put the lowest static barrier from 0.42 to 0.48 eV, a spread of 13% of r²SCAN's value.", "diffusivity in the fastest direction": {"direction, in r²SCAN at 400 °C": "within the (0 0 1) plane", "log₁₀ D, with D in m²/s": {"100 °C": {"r²SCAN": -12.5, "r²SCAN+rVV10": -12.6, "PBEsol": -12.7, "RPBE": -11.8}, "400 °C": {"r²SCAN": -9.7, "r²SCAN+rVV10": -9.8, "PBEsol": -9.8, "RPBE": -9.4}, "800 °C": {"r²SCAN": -8.5, "r²SCAN+rVV10": -8.5, "PBEsol": -8.5, "RPBE": -8.2}}, "activation energy at 400 °C, eV": {"r²SCAN": 0.46, "r²SCAN+rVV10": 0.47, "PBEsol": 0.47, "RPBE": 0.41}, "log₁₀ D₀ at 400 °C, with D₀ in m²/s": {"r²SCAN": -6.3, "r²SCAN+rVV10": -6.3, "PBEsol": -6.3, "RPBE": -6.3}}, "diffusivity in the slowest direction": {"direction, in r²SCAN at 400 °C": "along [0 0 1]", "log₁₀ D, with D in m²/s": {"100 °C": {"r²SCAN": -44.2, "r²SCAN+rVV10": -44.5, "PBEsol": -44.2, "RPBE": -42.4}, "400 °C": {"r²SCAN": -26.8, "r²SCAN+rVV10": -27.0, "PBEsol": -26.8, "RPBE": -25.8}, "800 °C": {"r²SCAN": -18.8, "r²SCAN+rVV10": -18.9, "PBEsol": -18.8, "RPBE": -18.2}}, "activation energy at 400 °C, eV": {"r²SCAN": 2.89, "r²SCAN+rVV10": 2.91, "PBEsol": 2.89, "RPBE": 2.75}, "log₁₀ D₀ at 400 °C, with D₀ in m²/s": {"r²SCAN": -5.2, "r²SCAN+rVV10": -5.2, "PBEsol": -5.2, "RPBE": -5.2}}, "r²SCAN's diffusivity of deuterium over that of H": {"100 °C": 0.86, "400 °C": 0.82, "800 °C": 0.77}, "log₁₀ of the permeability in the fastest direction, in atoms m⁻¹ s⁻¹": {"under H₂": {"100 °C": {"r²SCAN": 14.8, "r²SCAN+rVV10": 15.2, "PBEsol": 18.9, "RPBE": 14.1}, "400 °C": {"r²SCAN": 16.7, "r²SCAN+rVV10": 16.9, "PBEsol": 19.0, "RPBE": 16.3}, "800 °C": {"r²SCAN": 17.6, "r²SCAN+rVV10": 17.7, "PBEsol": 19.0, "RPBE": 17.3}}}}, "the lowest form, in r²SCAN": {"form": "The guest lies 1.78 Å from the nearest site, which is one of Ta.", "guest's nearest atoms' distances, Å": {"Ta": [1.85, 1.96, 1.96, 1.96]}, "guest's Bader charge, e": -0.7, "guest's Bader volume, Å³": 4.6, "quanta of the guest's vibrations, meV": [158, 158, 206], "relaxation volume, Å³": 2.0, "strain energy of the fixed cell, eV": 0.0, "atoms around the guest (x y z from it, Å)": "Ta 0.00 0.00 1.85; Ta 1.60 0.92 -0.68; Ta 0.00 -1.84 -0.68; Ta -1.60 0.92 -0.68; C -1.56 -0.90 -1.92; C 0.00 1.80 -1.92; C 1.56 -0.90 -1.92; Ta 0.00 0.00 -3.17"}, "the highest saddle for travel within the (0 0 1) plane, in r²SCAN": {"on a hop in which": "the guest moves 1.88 Å", "form": "The guest lies 1.72 Å from the nearest site, which is one of Ta.", "guest's nearest atoms' distances, Å": {"Ta": [1.8, 1.86, 1.86]}, "guest's Bader charge, e": -0.69, "guest's Bader volume, Å³": 4.7, "quanta of the guest's vibrations across the path, meV": [198, 242], "relaxation volume, Å³": 2.4, "strain energy of the fixed cell, eV": 0.0, "atoms around the guest (x y z from it, Å)": "Ta 0.73 0.42 1.59; Ta 0.71 -1.43 -0.96; Ta -0.88 1.33 -0.96; C -0.86 -0.50 -2.19; Ta 2.28 1.32 -0.94; Ta -0.86 -2.30 1.53; Ta -2.42 0.41 1.53; C -0.86 -0.49 2.78; Ta -2.42 -1.40 -0.94; C 0.71 2.20 -2.18; C 2.26 -0.49 -2.18"}, "the highest saddle for travel in all three dimensions, in r²SCAN": {"on a hop in which": "the guest moves 4.22 Å", "form": "The guest lies 1.05 Å from the nearest site, which is one of C.", "guest's nearest atoms' distances, Å": {"C": [1.15]}, "guest's Bader charge, e": -0.24, "guest's Bader volume, Å³": 2.5, "quanta of the guest's vibrations across the path, meV": [265, 274], "relaxation volume, Å³": 3.2, "strain energy of the fixed cell, eV": 0.01, "atoms around the guest (x y z from it, Å)": "C -0.58 -1.00 0.00; Ta 1.13 0.00 -1.35; Ta -0.57 0.98 1.35; C 1.04 1.80 0.00; Ta -2.10 0.00 -1.26; Ta 1.05 -1.82 1.26; C -2.09 1.79 0.01; C 2.60 -0.91 -0.01; Ta -0.52 2.69 -1.25; Ta 2.59 0.89 1.25; Ta -0.51 -2.71 -1.27; Ta -2.09 -1.80 1.27"}, "path": {"about": "These hops can be repeated without end, with any steps between forms that differ by under 0.35 Å, which are taken to have no barrier and aren't listed. Energies here are r²SCAN's with the quicker settings, which can be 0.1 eV or more off, over form A, which is the lowest. A form with no energy wasn't fully relaxed in DFT, and its shape may be a learned potential's.", "forms": {"A": {"energy, eV": 0.0, "form": "The guest lies 1.78 Å from the nearest site, which is one of Ta.", "guest's nearest atoms' distances, Å": {"Ta": [1.85, 1.96, 1.96, 1.96]}}, "B": {"energy, eV": 0.1, "form": "The guest lies 2.17 Å from the nearest site, which is one of Ta.", "guest's nearest atoms' distances, Å": {"Ta": [2.19, 2.19, 2.19, 2.19, 2.19, 2.19], "C": [2.5, 2.5]}}}, "hops": [{"from": "A", "to": "B", "in which": "the guest moves 1.88 Å", "top, eV": 0.47}, {"from": "B", "to": "A", "in which": "the guest moves 1.88 Å", "top, eV": 0.47}]}, "run_times": ["a perfect crystal, relaxed in r²SCAN in VASP, 4 runs (1 to 3 atoms): 60 to 359 s each on 32 vCPUs (AMD EPYC, Intel Xeon).", "a perfect crystal, relaxed in PBEsol in VASP, 3 runs (1 to 3 atoms): 49 to 291 s each on 32 vCPUs (AMD EPYC, Intel Xeon).", "a perfect crystal, relaxed in RPBE in VASP, 3 runs (1 to 3 atoms): 35 to 324 s each on 32 vCPUs (AMD EPYC, Intel Xeon).", "a perfect crystal, relaxed in r²SCAN+rVV10 in VASP, 3 runs (1 to 3 atoms): 68 to 536 s each on 32 vCPUs (AMD EPYC).", "a reference gas, relaxed in r²SCAN in VASP, with its vibrations (2 atoms): 197 s on 16 vCPUs (AMD EPYC).", "a reference gas, relaxed in PBEsol in VASP, with its vibrations (2 atoms): 195 s on 16 vCPUs (AMD EPYC).", "a reference gas, relaxed in RPBE in VASP, with its vibrations (2 atoms): 90 s on 16 vCPUs (AMD EPYC).", "a reference gas, relaxed in r²SCAN+rVV10 in VASP, with its vibrations (2 atoms): 550 s on 16 vCPUs (AMD EPYC).", "single points in r²SCAN and r²SCAN+rVV10 in VASP, with Bader charges by critic2, and r²SCAN's levels on the fine mesh, 5 runs (108 to 109 atoms): 3,146 to 4,470 s each on 32 vCPUs (AMD EPYC, Intel Xeon).", "a PBEsol single point in VASP, on the coarse mesh, 5 runs (108 to 109 atoms): 593 to 917 s each on 16 vCPUs (AMD EPYC).", "a RPBE single point in VASP, on the coarse mesh, 5 runs (108 to 109 atoms): 782 to 1,597 s each on 16 vCPUs (AMD EPYC, Intel Xeon).", "a search for forms and paths with the learned potential PET-OMat-S 1.0, which only proposes structures (109 atoms): 546 s on 8 vCPUs (AMD EPYC).", "a search for forms and paths with the learned potential PET-MAD-S 1.6, which only proposes structures (109 atoms): 723 s on 8 vCPUs (AMD EPYC).", "the choice of the next runs, with any further paths from the learned potential PET-OMat-S 1.0, 5 runs: 2 to 3 s each on 4 vCPUs (AMD EPYC).", "a r²SCAN single point in VASP, to screen a proposed structure, 9 runs (109 atoms): 575 to 889 s each on 16 vCPUs (AMD EPYC, Intel Xeon).", "a r²SCAN relaxation in VASP, with the guest's force constants, 3 runs (109 atoms): 1,502 to 2,908 s each on 32 vCPUs (AMD EPYC, Intel Xeon).", "a r²SCAN search for a saddle in VASP, with the guest's force constants and a descent to its ends, 3 runs (109 atoms): 965 to 4,804 s each on 32 vCPUs (AMD EPYC).", "PBEsol single points in VASP, with and without spin, 2 runs (109 atoms): 1,225 to 1,556 s each on 16 vCPUs (AMD EPYC)."]}